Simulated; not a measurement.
{"formula": "Tl3AsS3", "space_group": "R3m", "property": "lattice thermal conductivity", "of": {"temperature_K": 300}, "method": {"name": "the phonons' Boltzmann equation with three-phonon, four-phonon and isotope scattering, and wave-like tunnelling between branches, on forces from r²SCAN+rVV10", "program": "The DFT code, phono3py 4.13 and FourPhonon 1.3, with our own scripts for the force constants", "known_error": "In our tests near 300 K, some in PBEsol, crystals that were too anharmonic for this method or had imaginary modes came out at 0.3 to 4 times the measured value."}, "notes": ["Wavevectors q are in the reciprocal axes of the conventional cell. After ≡ comes the shortest equivalent one.", "The vibrations are calculated without spin–orbit coupling, which can shift them with such heavy atoms.", "The remaining notes are on the crystal's structure and ground state.", "Without spin–orbit coupling, a narrow gap in r²SCAN+rVV10 of a compound of Sb, Te, Hg or Tl can be too wide as well as too narrow."], "caution": "Some of these results are doubtful; see the notes after them.", "structure": {"cell": {"a": 9.561, "c": 7.005}, "sites": [["Tl", "9b", 0.1289, 0.8711, 0], ["As", "3a", 0, 0, 0.575], ["S", "9b", 0.1227, 0.8773, 0.4344]], "relaxed_in": "r²SCAN+rVV10", "starting_structure": "a measured one from the Crystallography Open Database"}, "values": {"conductivity_W_per_m_K": null}, "ground_state": {"method": "r²SCAN+rVV10", "program": "dft", "energy_above_hull_meV_per_atom": 0, "magnetic_order": "none"}, "notes_on_the_results": {"notes": ["The conductivity isn't settled, since at 300 K the calculated widths of its phonons are on average 9.1% of their frequencies, and we trust this perturbation theory only up to 8%. The fitted force constants give no imaginary phonon.", "The solution itself came to 0.34 W/(m K), as a mean over directions. That and the figures below may be far off, and count as no values. In our tests, crystals that were too anharmonic mostly came out at 0.4 to 0.9 times their measured conductivities, but CuI at 4 times. The force constants were fitted to the forces in 178 randomly displaced supercells, with Born charges found by perturbation theory with r²SCAN.", "By direction, the solution came to 0.36 W/(m K) in the plane of a and b, and 0.30 along c.", "The heat capacity is 1.50 MJ/(m³ K). In displacements as large as classical thermal motion's, the cubic forces are 24% of the harmonic ones. The strongest bonds set that figure, which says little of a loosely held atom. Over all the modes, most of which carry little heat, the phonons' widths are on average 9.1% of their frequencies. Four-phonon collisions make 26% of the scattering of those that carry the heat.", "Half of the heat is carried by phonons below 22 cm⁻¹, and nine tenths below 114, in a spectrum that reaches 364 and whose widest gap runs from 223 to 318. Half is carried by free paths of over 2.9 nm, in modes that hold 1.7% of the heat capacity. Half is carried by phonons that are faster than 0.95 km/s, and half by those that live longer than 3.1 ps. These medians follow whichever modes still carry the heat, so more scattering can raise them.", "By frequency, in steps of 20 cm⁻¹ from zero, the shares of the heat are 45, 32, 7, 1, 3, 3, 4, 0, 0 and 1%, with 4% above 200. By branch, counted from the lowest at each wavevector, the first 6 carry 16, 24, 26, 6, 5 and 2%, and the other 15 together 20%.", "These are the 8 modes with the largest shares of the heat on this mesh of 1,617 wavevectors, each with its number of equivalent wavevectors, its frequency, speed and lifetime, and their joint share: branch 3 at q = (1/7, 0, 0), ×6, 14 cm⁻¹, 2.3 km/s, 14 ps, 5.1%; branch 1 at q = (1/7, 0, 0), ×6, 6 cm⁻¹, 1.1 km/s, 35 ps, 3.1%; branch 3 at q = (0, 1/7, 1/11), ×6, 17 cm⁻¹, 2.2 km/s, 10 ps, 3.1%; branch 3 at q = (0, 0, 1/11), ×2, 10 cm⁻¹, 2.4 km/s, 26 ps, 2.7%; branch 3 at q = (1/7, 0, 1/11), ×6, 16 cm⁻¹, 2.0 km/s, 11 ps, 2.6%; branch 2 at q = (1/7, 0, 0), ×6, 7 cm⁻¹, 1.2 km/s, 17 ps, 1.9%; branch 1 at q = (0, 0, 1/11), ×2, 5 cm⁻¹, 1.1 km/s, 71 ps, 1.6%; branch 2 at q = (0, 0, 1/11), ×2, 5 cm⁻¹, 1.1 km/s, 71 ps, 1.6%. The modes nearest Γ also stand for the longer waves that the mesh misses, so their shares, and those of the lowest frequencies, depend on the mesh. The four-phonon rates are sampled at random, so the lifetime and share of a mode that is scattered mostly that way can be far off.", "It would be 26% higher without four-phonon scattering, the same with one isotope of each element, and the same by relaxation times. Tunnelling between modes gives 35% of it, or 0.12 W/(m K), which is left out of the shares of the heat above. Our own correction for the longest sound waves, which phono3py's mesh samples poorly, gives 7% of the conductivity. In grains of 100 nm, whose walls scatter every phonon, it is 0.32 W/(m K), or 94% as much. That includes 0.12 W/(m K) of tunnelling, which was calculated again with the walls' scattering added to the modes' widths. Of the heat in those grains, tunnelling aside, half is carried below 24 cm⁻¹ and nine tenths below 120, and the lowest three branches carry 63%. With tunnelling, the conductivity within such a grain is 0.34 W/(m K) along a, 0.34 along b and 0.27 along c. Tunnelling isn't calculated again for the mean values without four-phonon scattering and with one isotope of each element, but is held at 0.12 W/(m K).", "By the fitted force constants, the lowest optical mode at Γ is 29 cm⁻¹, moving the atoms mostly along c, with 86% of its kinetic energy on Tl and 13% on S; and the lowest mode of the waves that double the cell, at q = (0, 0, 3/2) ≡ (0, 1, 1/2), is 15 cm⁻¹, moving the atoms mostly along c, with 93% of its kinetic energy on Tl. Under 40 cm⁻¹ the fit can be off by tens of cm⁻¹, and can hide a weak instability. A mode can be low because its atoms are heavy, so these shares needn't show which atom is held most loosely.", "At 300 K its phonons are strongly damped. Heat then also shifts their frequencies, which is left out, and can change the value by a third or more.", "A separate calculation of its harmonic spectrum, by frozen waves, found no imaginary mode at its own wavevectors."]}, "run_times": {"this_property": ["Drawing of randomly displaced supercells: 1 s on 4 vCPUs (AMD EPYC).", "r²SCAN+rVV10 single point, 148 runs: from 5 s (28 atoms, 9 k-points) to 15 s (35 atoms, 12 k-points) on 16 vCPUs, summing to 24 min.", "r²SCAN+rVV10 single point, 34 runs: from 7 s (21 atoms, 9 k-points) to 20 s (28 atoms, 2×2×2 k-mesh) on 4 vCPUs (AMD EPYC), summing to 7.7 min.", "r²SCAN DFPT permittivity and Born charges with their ground state (7 atoms, 180 k-points, further k-points of its own for the field's response): 19 s on 16 vCPUs (AMD EPYC).", "phono3py and FourPhonon, phonon Boltzmann transport with three-phonon scattering and randomly sampled four-phonon processes, after a fit of force constants to given forces (7 atoms, 1,617 three-phonon q-points): 3.9 min on 16 vCPUs (Intel Xeon).", "Together these used 8.0 vCPU-hours."]}}